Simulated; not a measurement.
{"title": "GeH₂ leaving (*Ge)GeH₃, on Ge(110), with one H on each top Ge atom (after 2 H₂)", "sort": "elimination of a divalent product", "process": "chemical etching, by neutral molecules or atoms in a vacuum, with no ions, light or solvent", "equation": "(*Ge)GeH₃ → *GeH + GeH₂(g)", "notation": "A star marks an atom that is bound to the rest of the solid, a dot a dangling bond, and (g) one molecule or atom in the gas.", "surface": "Ge(110), with one H on each top Ge atom. The surface had already been through (*Ge)(*GeH)₂GeH + H₂(g) → (*Ge)(*GeH)GeH₂ + *GeH₂. Then came (*Ge)(*GeH)GeH₂ + H₂(g) → (*Ge)GeH₃ + *GeH₂. Each earlier step gave the lowest such product that a search found, whatever its barrier.", "series": [{"series": "A surface atom hands back one end group and leaves with two (the atom's end groups: H₃; the atom's bonds to the solid: 1; the earlier steps: 2 × H₂; the group that moves: H)", "what_changes": "the surface and its site", "here": "Ge(110), with one H on each top Ge atom; site 1; (*Ge)GeH₃"}], "method": {"slab": "The slab was cut from the bulk crystal, with 5 atomic layers and an H-capped back. The lowest layer and its H are held. For this record DFT relaxed all but the 24 held atoms of the slab's 88 (Ge₆₀H₂₈), in a periodic cell of 12.00 by 11.31 Å at 90° (1.36 nm²) that is 25 Å high. The cell's sides and the held atoms' places were set beforehand, with our DFT code, another plane-wave PAW code.", "dft": "Plane-wave PAW DFT in VASP 6.6.1, with a cutoff of 500 eV, a 2×2 mesh of k-points shifted from Γ by 0.5 and 0.5 of a step, Gaussian smearing of 0.01 eV and a dipole correction. Each gas is one molecule in a box, at the same cutoff. The PAW datasets are VASP's Ge_GW, Ge_d and H_GW, whose projectors are applied in real space on slabs. Of an element's two, the one with the d shell as valence is for its atoms in the bonds that the search named, those that leave, those bound to N, O or F before the step, and a gas's. Structures were converged on r²SCAN+rVV10's own forces, to 0.03 eV/Å unless a doubt says otherwise, by our optimiser, in which a learned potential only chooses the next point. Each energy is then a single point from a fresh start, with its total moment held at a whole number. Where a closed shell on a slab had orbitals that polarise easily, or a narrow gap, a start with opposed moments was tried too, and a triplet if that won, if the gap was narrow or, in r²SCAN+rVV10, if one atom had filled and empty levels close together. A molecule with a small gap was tried at other total moments. Other methods began from r²SCAN+rVV10's moments, and on a slab kept an open shell's total. The lowest state is given, and that search can miss a lower one. The values in HSE06-D3(BJ), rev-vdW-DF2 and RPBE are such single points on r²SCAN+rVV10's structures, and not those methods' own minima or saddles. RPBE has no dispersion term, so can put a state that dispersion binds, as it does a large adsorbed molecule, far too high. Short launches in RPBE start each run, seed its spins, and print the charges of r²SCAN+rVV10's orbitals, which they then hold still. Their energies and forces, of which VASP can warn, aren't used. HSE06's exact exchange is on VASP's coarser grid (PRECFOCK = Fast), which by an estimate puts about 1% of such cases off by 0.02 to 0.05 eV, or over 10% of a small value.", "search": "Paths were searched with the potential PET-MAD (PET-MAD-S 1.6, learned from r²SCAN without spin), with D3(BJ) added. From 3 choices of reacting atoms it relaxed 318 poses with the bonds half made, tried to climb from 37 of them to saddles, and drove the bonds from 30 other starts, and found 5 paths, repeats included. 2 of the lowest paths were then tried in DFT. A path, or another reaction altogether, may exist. Beside those counts, a second search from 35 new starts, with another learned potential, offered DFT no further path. The lowest product was also sought by a second search, from new starts.", "zero_point_terms": "They are harmonic, from the vibrations of 8 atoms at and around the reacting bonds, with all the others held. DFT's are from central differences of 0.03 Å, which soften the turning of an X–H, so that a free H₂'s or HF's reads up to about 200i cm⁻¹. "}, "known_errors": ["Against seven measured activation energies of eliminations from silanes, halodisilanes and germanes in the gas, r²SCAN+rVV10 with zero-point terms was off by 0.18 eV on average (8%), and missed our mark on the changes between like reactions (0.28 eV off, or about 100% of their mean size). On those molecules ωB97M-V (7%) and CCSD(T) (5%) met our marks. Taking SiF₂, SiCl₂, GeCl₂ or GeBr₂ out of a whole dimer on a perfect (100) terrace needed about twice the energy that their measured desorption temperatures imply (2.1 eV or 93% more, for an assumed prefactor of 10¹⁴ per second), which missed our mark, so a real face probably loses them by another route. These checks, and any counts of repeated searches, are from calculations in our DFT code, another code. The quickest 26 of 28 steps that were searched afresh in both codes had the same sort of outcome, though in one a search found only a part of the path. Their r²SCAN+rVV10 barriers and other energies differed by a mean 0.018 eV (under 2%), and by at most 0.05 eV but for two reaction energies (0.13 and 0.28 eV), whose searches probably found different products. The other 2 weren't compared.", "In a random 44 steps with a whole barrier, a harder search from another seed moved that by a mean 0.04 eV (3%), and lowered no highest saddle by over 0.05 eV, but in two it found only a barrier 0.3 or 0.5 eV (5 or 48%) higher. Of eight with a partial or stray path, it lowered one by 1.05 eV (75% of those barriers' mean). Of 11 with no barrier, it gave a saddle in one. ", "Energies are electronic ones, extrapolated to no smearing, with no zero-point, thermal or entropy terms and no spin–orbit coupling. They hold for this slab and coverage, and the slab's size wasn't varied for this case.", "A surface that earlier steps prepared may not be in its lowest form. ", "The earlier steps leave the group in a pit, where its neighbours' new atoms can press on it, and its leaving relieves that strain. "], "reacting_bonds": {"mechanism_searched": "The reacting Ge atom hands H to the Ge atom below it, and leaves.", "where_the_product's_search_began": "directly", "bonds_to_form": ["Ge45–H73"], "bonds_to_break": ["Ge49–H73", "Ge49–Ge45"]}, "outcome": "No path for this step was found, so the barrier is unknown. The search ended thus: “What was to leave only moved into another bond.” The product is the lowest that a separate search with the potential found, relaxed by DFT.", "values": [{"quantity": "barrier", "definition": "No path was found.", "eV": null}, {"quantity": "reaction energy", "definition": "The energy of the products apart less that of the surface before the step. It's negative where the step releases energy. The surface after is the lowest of 2 relaxed forms.", "eV": {"r²SCAN+rVV10": 1.67, "HSE06-D3(BJ)": 1.76, "rev-vdW-DF2": 1.4, "RPBE": 0.58}, "agreement": "The slab's 3 methods with dispersion agree on the sign, and span 0.36 eV, or 22% of r²SCAN+rVV10's value. RPBE, without dispersion, has the same sign as r²SCAN+rVV10.", "zero_point_term_to_add_eV": {"r²SCAN+rVV10": -0.16}}], "states": {"about": "All of these are r²SCAN+rVV10's, unless a key names another method. An atom's number is its place in the cell, and a bonded neighbour is any atom within about 1.3 times the sum of the covalent radii, which at a saddle can be a mere contact. Energies count from the surface before the step, with any arriving gas far away. Stiff vibrations are the harmonic ones above 1300 cm⁻¹, of the atoms around the reacting bonds alone. A slab's gap and edges are those of the whole thin slab at its k-points, surface states and underside included, so they aren't the material's own. Those points omit Γ, so they can overstate even the slab's gap, and serve only to compare states. Where a molecule has no bound empty level, its LUMO is a state of its box. The dipole is the whole cell's, and is positive where its positive end is on top. Bader's charges are left out where their basins were doubtful, and on a slab with covalent bonds between like atoms, where their signs can mislead. Hirshfeld's are on another scale, and are usually several times smaller. ", "in_order": [{"state": "the surface before the step", "is": "a minimum", "energy_eV": 0.0, "lengths_Å": {"Ge45–H73": 3.03, "Ge49–H73": 1.53, "Ge49–Ge45": 2.45}, "stiff_vibrations_per_cm": [2134, 2152, 2169], "bonded_neighbours_Å": {"Ge45": "Ge37 2.45, Ge49 2.45, Ge39 2.45, Ge28 2.49", "Ge49": "H85 1.52, H87 1.52, H73 1.53, Ge45 2.45", "H73": "Ge49 1.53"}, "hirshfeld_charges_e": {"Ge45": 0.0, "Ge49": 0.16, "H73": -0.07}, "gap_eV": {"r²SCAN+rVV10": 2.12, "HSE06-D3(BJ)": 2.48}, "band_edges_from_the_vacuum_eV": {"r²SCAN+rVV10": {"highest_filled": -4.99, "lowest_empty": -2.87}, "HSE06-D3(BJ)": {"highest_filled": -5.16, "lowest_empty": -2.68}}, "dipole_e_Å": -0.02}, {"state": "the surface after the step", "is": "a minimum", "lengths_Å": {"Ge45–H73": 1.54}, "stiff_vibrations_per_cm": [2066], "bonded_neighbours_Å": {"Ge45": "H73 1.54, Ge39 2.44, Ge37 2.44, Ge28 2.44", "H73": "Ge45 1.54"}, "hirshfeld_charges_e": {"Ge45": 0.05, "H73": -0.06}, "gap_eV": {"r²SCAN+rVV10": 2.18, "HSE06-D3(BJ)": 2.52}, "band_edges_from_the_vacuum_eV": {"r²SCAN+rVV10": {"highest_filled": -5.01, "lowest_empty": -2.83}, "HSE06-D3(BJ)": {"highest_filled": -5.24, "lowest_empty": -2.72}}, "dipole_e_Å": -0.02}, {"state": "the leaving gas", "is": "a molecule of GeH₂", "stiff_vibrations_per_cm": [1907, 1921], "bonded_neighbours_Å": {"Ge49": "H85 1.59, H87 1.59"}, "hirshfeld_charges_e": {"Ge49": 0.23}, "homo_lumo_gap_eV": {"r²SCAN+rVV10": 2.44, "HSE06-D3(BJ)": 3.15}}]}, "structures": {"about": "Positions in Å of the reacting groups and the atoms that hold them, with the vacuum along +z. The minima and saddles are r²SCAN+rVV10's. The slab is periodic in its plane, so two bonded atoms may be printed a cell apart.", "the surface before the step": "Ge28 6.00 1.42 11.34; Ge37 3.99 -1.48 13.23; Ge39 8.01 -1.48 13.23; Ge45 6.00 -0.09 13.32; Ge49 5.99 0.11 15.77; H73 6.03 -1.39 16.06; H85 7.22 0.69 16.44; H87 4.70 0.61 16.41", "the surface after the step": "Ge28 6.00 1.41 11.24; Ge37 4.00 -1.43 13.23; Ge39 8.00 -1.44 13.22; Ge45 6.00 -0.05 13.19; H73 6.01 0.82 14.46"}, "run_times": ["search for the lowest product with the learned potential PET-MAD and D3(BJ), 3 runs (86 to 88 atoms): 213 to 291 s each on 16 vCPUs (AMD EPYC).", "r²SCAN+rVV10 relaxation in VASP, with the learned potential PET-MAD choosing the steps (84 atoms): 509 s on 16 vCPUs (AMD EPYC).", "r²SCAN+rVV10 single point in VASP, after a rough start in RPBE, 9 runs (84 to 88 atoms): 198 to 372 s each on 32 vCPUs (AMD EPYC, Intel Xeon).", "r²SCAN+rVV10 relaxation of a molecule in VASP, with the learned potential PET-MAD choosing the steps, 2 runs (2 to 3 atoms): 75 to 83 s each on 8 vCPUs (AMD EPYC).", "r²SCAN+rVV10 single point of a molecule in VASP, after a rough start in RPBE, 2 runs (2 to 3 atoms): 89 to 191 s each on 8 vCPUs (AMD EPYC).", "r²SCAN+rVV10 relaxation in VASP, with the learned potential PET-MAD choosing the steps, 8 runs (85 to 88 atoms): 247 to 2,050 s each on 32 vCPUs (AMD EPYC).", "relaxations with the learned potential PET-MAD and D3(BJ) (88 atoms): 277 s on 8 vCPUs (AMD EPYC).", "search for the step's paths with the learned potential PET-MAD and D3(BJ), 2 runs (88 atoms): 5,501 to 5,976 s each on 16 vCPUs (AMD EPYC).", "starts for a second search with the learned potential PET-MAD and D3(BJ), 2 runs (88 atoms): 294 to 369 s each on 8 vCPUs (AMD EPYC, Intel Xeon).", "searches for saddles and their ends with a learned potential, and not DFT, 2 runs (88 atoms): 71 to 88 s each on one shared H100.", "r²SCAN+rVV10 search for saddles and their ends in VASP, with the learned potential PET-MAD choosing the steps, 2 runs (88 atoms): 3,983 to 8,466 s each on 32 vCPUs (AMD EPYC, Intel Xeon).", "first guesses at the step's saddles with the learned potential PET-MAD and D3(BJ) (88 atoms): 215 s on 16 vCPUs (Intel Xeon).", "relaxations with a learned potential, and not DFT (85 atoms): 7 s on one shared H100.", "checks of the proposed structures with the learned potential PET-MAD and D3(BJ) (88 atoms): 20 s on 8 vCPUs (Intel Xeon).", "rev-vdW-DF2 single point of a molecule in VASP, after a rough start in RPBE (3 atoms): 98 s on 8 vCPUs (AMD EPYC).", "RPBE single point of a molecule in VASP, after a rough start in RPBE (3 atoms): 92 s on 8 vCPUs (AMD EPYC).", "HSE06-D3(BJ) single point of a molecule in VASP, after a rough start in RPBE (3 atoms): 124 s on 8 vCPUs (AMD EPYC).", "rev-vdW-DF2 single point in VASP, after a rough start in RPBE, 2 runs (85 to 88 atoms): 203 to 216 s each on 16 vCPUs (AMD EPYC).", "RPBE single point in VASP, after a rough start in RPBE, 2 runs (85 to 88 atoms): 162 to 163 s each on 16 vCPUs (AMD EPYC).", "HSE06-D3(BJ) single point in VASP, after a rough start in RPBE, 2 runs (85 to 88 atoms): 944 to 1,152 s each on 32 vCPUs (AMD EPYC, Intel Xeon).", "r²SCAN+rVV10 force constants by finite differences in VASP, 2 runs (85 to 88 atoms): 2,336 to 4,315 s each on 32 vCPUs (AMD EPYC).", "r²SCAN+rVV10 force constants by finite differences in VASP (3 atoms): 708 s on 8 vCPUs (AMD EPYC)."]}